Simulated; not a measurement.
{"formula": "CaZn3F8", "space_group": "Cm", "property": "surface energy and band edges", "of": {"face": "(2 0 -1)", "terminations": ["F, with F at 0.33 Å and Ca at 0.44 Å beneath it as cut", "F, with Zn2F at 1.22 Å beneath it as cut"]}, "method": {"name": "r²SCAN on a slab", "program": "dft"}, "notes": ["The cut breaks 9.0 Zn–F (1.96 to 2.01 Å) and 6.0 Ca–F (2.45 to 2.79 Å) bonds per nm², for the two new faces together.", "The slab's two sides differ, so its energy and stress are their means, and any pair of numbers is in the order of the terminations.", "The slab is bare and stoichiometric. A learned potential (PET-OMat) chose its cut.", "The remaining notes are on the crystal's structure and ground state.", "The gap of a halide in r²SCAN is typically 25 to 35% too narrow, by our tests."], "caution": "Some of these results are doubtful; see the notes after them.", "values": {"mean_surface_energy_J_per_m2": null, "ionisation_energy_eV": null, "electron_affinity_eV": null}, "structure": {"cell": {"a": 12.441, "b": 3.9, "c": 6.498, "beta": 95.26}, "sites": [["Ca", "2a", 0, 0, 0], ["Zn", "2a", 0.1715, 0, 0.5673], ["Zn", "2a", 0.282, 0, 0.1366], ["Zn", "2a", 0.4728, 0, 0.5203], ["F", "2a", 0.1365, 0, 0.2487], ["F", "2a", 0.1794, 0, 0.8729], ["F", "2a", 0.3141, 0, 0.462], ["F", "2a", 0.4589, 0, 0.2098], ["F", "2a", 0.4603, 0, 0.8263], ["F", "2a", 0.6403, 0, 0.5563], ["F", "2a", 0.819, 0, 0.0864], ["F", "2a", 0.9989, 0, 0.5697]], "relaxed_in": "r²SCAN", "starting_structure": "a calculated one from the Alexandria database", "slab": {"atoms": 60, "thickness_A": 23.5, "surface_cell": {"a": 3.9, "b": 8.79, "gamma": 77.2}}}, "ground_state": {"method": "r²SCAN", "program": "dft", "energy_above_hull_meV_per_atom": 58, "magnetic_order": "none"}, "notes_on_the_results": {"notes": ["As cut, the slab has an electric field inside, from a polar cut or from charge that passes between its sides, and it wasn't relaxed. Another termination of this face needn't have one. Such a field tilts a slab's levels, and makes its energy depend on its thickness. So its figures are unreliable, and none is given as a value."], "on_the_method": {"known_error": "None applies, since it gives no value."}}, "run_times": {"this_property": ["The learned potential PET-OMat, first guess at the structure, which DFT may not use (12 atoms): 9 s on 4 vCPUs (Intel Xeon).", "The learned potential PET-OMat, screening and relaxations of candidate slabs, 5 runs (at most 128 atoms): from 84 s (1 face) to 7.2 min (13 faces) on 16 vCPUs (AMD EPYC), summing to 16 min.", "r²SCAN relaxation in a fixed cell, 2 runs (6 k-points, cell with vacuum): 62 s (108 atoms, 6 steps) and 84 s (72 atoms, 13 steps) on 16 vCPUs (Intel Xeon).", "r²SCAN single point, 20 runs: from 10 s (24 atoms, 48 k-points) to 6.4 min (72 atoms, 63 k-points, cell with vacuum) on 16 vCPUs (Intel Xeon), summing to 35 min.", "r²SCAN single point, 6 runs: from 16 s (12 atoms, 96 k-points) to 47 s (72 atoms, 2 k-points, cell with vacuum) on 4 vCPUs (Intel Xeon), summing to 2.6 min.", "r²SCAN single point with band energies (108 atoms, 8 k-points, bands at 17 k-points, cell with vacuum): 3.0 min on 16 vCPUs (Intel Xeon).", "r²SCAN single point with band energies, 2 runs (12 atoms, bands at 1 k-point): 9 s (36 k-points) and 11 s (48 k-points) on 4 vCPUs (Intel Xeon).", "HSE06 single point with band energies (12 atoms, 36 k-points, bands at 3 k-points): 18 s on 16 vCPUs (Intel Xeon).", "HSE06 single point (72 atoms, 2 k-points, cell with vacuum): 52 s on 16 vCPUs (Intel Xeon).", "Together these used 15 vCPU-hours.", "These runs were for 7 cuts of its faces together."]}}